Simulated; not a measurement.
{"formula": "RbKBeH4", "space_group": "Cmcm", "property": "electric field gradients and quadrupole couplings", "method": {"name": "r²SCAN", "program": "dft", "known_error": "In our tests on 74 crystals, 83 quadrupole couplings of various elements lay typically 10% from the measured ones, and within 25% four times in five, though small ones can be far off."}, "notes": ["The gradients are for atoms at rest. Vzz is the tensor's principal value of largest size. A coupling is the size of eQVzz/h, for the isotope's tabulated quadrupole moment Q (Stone, IAEA, INDC(NDS)-0833, 2021). A site's number counts its element's sites in the structure's order.", "Our tests had no ²H.", "The remaining notes are on the crystal's structure and ground state.", "The gap in r²SCAN is typically 20 to 30% too narrow, by our tests."], "caution": "Some of these results are doubtful; see the notes after them.", "values": {"sites": {"Rb": {"Vzz_1e21_V_per_m2": -4.94, "asymmetry": 0.5, "isotope": "87Rb", "quadrupole_coupling_size_MHz": 16.0, "highest_NQR_line_MHz": 8.31}, "K": {"Vzz_1e21_V_per_m2": 2.77, "asymmetry": 0.19, "Vzz_axis": "along c", "isotope": "39K", "quadrupole_coupling_size_MHz": 4.03, "highest_NQR_line_MHz": 2.03}, "Be": {"Vzz_1e21_V_per_m2": -0.045, "asymmetry": 0.86, "isotope": "9Be", "quadrupole_coupling_size_MHz": 0.058, "highest_NQR_line_MHz": 0.032}, "H1": {"Vzz_1e21_V_per_m2": 0.8, "asymmetry": 0.03, "isotope": "2H", "quadrupole_coupling_size_MHz": 0.055, "highest_NQR_line_MHz": 0.042}, "H2": {"Vzz_1e21_V_per_m2": 0.83, "asymmetry": 0.01, "isotope": "2H", "quadrupole_coupling_size_MHz": 0.058, "highest_NQR_line_MHz": 0.043}}}, "structure": {"cell": {"a": 5.281, "b": 9.766, "c": 9.032}, "sites": [["Rb", "4a", 0, 0, 0], ["K", "4c", 0, 0.2967, 0.25], ["Be", "4c", 0, 0.6328, 0.25], ["H", "8f", 0, 0.2812, 0.6166], ["H", "8g", 0.2219, 0.5479, 0.25]], "relaxed_in": "r²SCAN", "starting_structure": "a calculated one from the Alexandria database"}, "ground_state": {"method": "r²SCAN", "program": "dft", "energy_above_hull_meV_per_atom": 40, "magnetic_order": "none"}, "notes_on_the_results": {"notes": ["Where the asymmetry is near 1, Vzz's sign and axis say little."]}, "run_times": {"this_property": ["r²SCAN single point with electric field gradients (14 atoms, 180 k-points): 7 s on 4 vCPUs (Intel Xeon)."]}}